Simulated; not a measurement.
{"series": "BOC(CH3)(CHC(CH3)(O))*, on the clean faces of conductors", "what_changes": "the face", "about": "These values are gathered from the members' own records, and the series may have further members that aren't given here. A pair of members is compared in the methods that have both. The methods disagree on it if two put it in opposite orders, each by more than any stated margin, and it's otherwise too close to tell if one is within that margin. Signs are counted likewise. A percentage is null where the mean size is within the margin. Agreement between methods doesn't show that they're right.", "quantities": [{"quantity": "the energy of BH3(g) + 2 H2O(g) + 5 CH4(g) → BOC(CH3)(CHC(CH3)(O))* + 10 H2(g), in eV", "methods_and_checks": ["Plane-wave PAW DFT. rev-vdW-DF2 made the structures and vibrations, from starts that learned potentials proposed, and r²SCAN+rVV10, optB88-vdW and RPBE are single points on those structures. optB88-vdW is close kin to rev-vdW-DF2, so their agreement shows little, and RPBE has no dispersion, so it binds large fragments too weakly. A star marks what is adsorbed. Each fragment is alone in its cell on a clean face, where a film that grows is crowded and rough. Energies are electronic, with no zero-point energy unless they say so. Against 9 binding energies of H, O and small molecules on Ru, Rh and Ir, derived from measurements, the mean absolute error was 0.33 eV (29% of the mean size) in rev-vdW-DF2, 0.49 (43%) in r²SCAN+rVV10, 0.33 (29%) in optB88-vdW and 0.29 (25%) in RPBE. In rev-vdW-DF2, all of them were too strong. RPBE's error is mostly that of NH₃ and two alkanes, which it binds too weakly or not at all. In rev-vdW-DF2, 7 differences between them of over 0.2 eV (0.61 on average) were 25% off, and 100% had the right sign. So rev-vdW-DF2 missed our pass mark (0.2 eV and 25%, with differences under 50% off and 85% right in sign). Trends between faces are barely tested. No measured case had a halogen, a precursor or a large ligand, or was on Mo or a compound."], "members": [{"member": "Co(0001)", "note": "In DFT 1 of its 5 starts didn't stay whole, and the lowest of those became cyclo[BC(CH3)(CHC(CH3)(O))O]*, so this minimum may be a high and short-lived one, whose energy is no guide to how strongly the face binds it.", "rev-vdW-DF2": 2.8, "r²SCAN+rVV10": 3.5, "optB88-vdW": 2.82, "RPBE": 5.8}, {"member": "Cu(111)", "rev-vdW-DF2": 4.13, "r²SCAN+rVV10": 4.59, "optB88-vdW": 3.99, "RPBE": 6.14}, {"member": "Ir(100)", "rev-vdW-DF2": 0.95, "r²SCAN+rVV10": 1.16, "optB88-vdW": 1.08, "RPBE": 3.73}, {"member": "Ir(111)", "note": "In DFT 1 of its 5 starts didn't stay whole, and the lowest of those became cyclo[BC(CH3)(CHC(CH3)(O))O]*, so this minimum may be a high and short-lived one, whose energy is no guide to how strongly the face binds it.", "rev-vdW-DF2": 1.76, "r²SCAN+rVV10": 2.01, "optB88-vdW": 1.82, "RPBE": 4.49}, {"member": "Ir(211)", "rev-vdW-DF2": 0.79, "r²SCAN+rVV10": 0.97, "optB88-vdW": 0.91, "RPBE": 3.25}, {"member": "Mo(110)", "note": "In DFT 1 of its 5 starts didn't stay whole, and the lowest of those became cyclo[BC(CH3)(CHC(CH3)(O))O]*, so this minimum may be a high and short-lived one, whose energy is no guide to how strongly the face binds it.", "rev-vdW-DF2": 1.51, "r²SCAN+rVV10": 1.98, "optB88-vdW": 1.52, "RPBE": 4.25}, {"member": "Mo(111)", "rev-vdW-DF2": 1.19, "r²SCAN+rVV10": 1.54, "optB88-vdW": 1.23, "RPBE": 3.84}, {"member": "Mo(321)", "note": "In DFT 1 of its 5 starts didn't stay whole, and the lowest of those became cyclo[BC(CH3)(CHC(CH3)(O))O]*, so this minimum may be a high and short-lived one, whose energy is no guide to how strongly the face binds it.", "rev-vdW-DF2": 0.72, "r²SCAN+rVV10": 1.1, "optB88-vdW": 0.78, "RPBE": 3.39}, {"member": "Ni(111)", "note": "In DFT 1 of its 5 starts didn't stay whole, and the lowest of those became cyclo[BC(CH3)(CHC(CH3)(O))O]*, so this minimum may be a high and short-lived one, whose energy is no guide to how strongly the face binds it.", "rev-vdW-DF2": 2.54, "r²SCAN+rVV10": 3.09, "optB88-vdW": 2.54, "RPBE": 5.48}, {"member": "Pt(111)", "rev-vdW-DF2": 1.82, "r²SCAN+rVV10": 2.01, "optB88-vdW": 1.85, "RPBE": 4.55}, {"member": "Rh(100)", "rev-vdW-DF2": 1.19, "r²SCAN+rVV10": 1.41, "optB88-vdW": 1.26, "RPBE": 4.0}, {"member": "Rh(111)", "rev-vdW-DF2": 1.81, "r²SCAN+rVV10": 2.04, "optB88-vdW": 1.87, "RPBE": 4.75}, {"member": "Rh(211)", "rev-vdW-DF2": 1.0, "r²SCAN+rVV10": 1.2, "optB88-vdW": 1.08, "RPBE": 3.98}, {"member": "Ru(0001)", "note": "In DFT 1 of its 5 starts didn't stay whole, and the lowest of those became cyclo[BC(CH3)(CHC(CH3)(O))O]*, so this minimum may be a high and short-lived one, whose energy is no guide to how strongly the face binds it.", "rev-vdW-DF2": 1.93, "r²SCAN+rVV10": 2.27, "optB88-vdW": 1.99, "RPBE": 4.82}, {"member": "Ru(10-11)", "rev-vdW-DF2": 0.84, "r²SCAN+rVV10": 1.11, "optB88-vdW": 1.0, "RPBE": 3.85}, {"member": "Ru(10-15)", "rev-vdW-DF2": 0.98, "r²SCAN+rVV10": 1.3, "optB88-vdW": 1.0, "RPBE": 3.61}], "agreement": {"margin": 0.05, "all methods but RPBE": {"on_each_member's_sign": {"agree": 16, "disagree": 0}, "on_each_pair's_order": {"agree": 106, "disagree": 3, "too_close_to_tell": 11}}, "all methods": {"on_each_member's_sign": {"agree": 16, "disagree": 0}, "on_each_pair's_order": {"agree": 103, "disagree": 7, "too_close_to_tell": 10}}, "r²SCAN+rVV10 against rev-vdW-DF2": {"on_each_member's_sign": {"agree": 16, "disagree": 0}, "on_each_pair's_order": {"agree": 107, "disagree": 1, "too_close_to_tell": 12}, "mean_difference": 0.332, "mean_absolute_difference_as_percent_of_the_mean_size": 20.5, "mean_absolute_difference_in_changes_between_members_as_percent_of_their_mean_size": 16.9}, "optB88-vdW against rev-vdW-DF2": {"on_each_member's_sign": {"agree": 16, "disagree": 0}, "on_each_pair's_order": {"agree": 111, "disagree": 0, "too_close_to_tell": 9}, "mean_difference": 0.0488, "mean_absolute_difference_as_percent_of_the_mean_size": 4.1, "mean_absolute_difference_in_changes_between_members_as_percent_of_their_mean_size": 7.3}, "RPBE against rev-vdW-DF2": {"on_each_member's_sign": {"agree": 16, "disagree": 0}, "on_each_pair's_order": {"agree": 107, "disagree": 4, "too_close_to_tell": 9}, "mean_difference": 2.75, "mean_absolute_difference_as_percent_of_the_mean_size": 169.4, "mean_absolute_difference_in_changes_between_members_as_percent_of_their_mean_size": 26.9}}}]}